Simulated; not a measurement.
{"formula": "Nb2VO6", "space_group": "P4_2/mnm", "property": "phonon spectrum", "method": {"name": "harmonic phonons by finite displacements in r²SCAN+U", "program": "Our DFT code for the forces and phonopy 4.13 for the interpolation, with our own scripts for the force constants and sums", "known_error": "In our tests of r²SCAN, 11 of 136 crystals with a measured structure had an imaginary mode, and in 7 crystals whose lowest mode was at 20i to 73i cm⁻¹, VASP's lay within 9 cm⁻¹ of it."}, "notes": ["The force constants are from frozen waves at 8 distinct wavevectors, on a superlattice that is at least 9 Å across. One 10.5 Å across wasn't run, since it might have passed our limits on one calculation's memory, time or number of runs.", "Its magnetic state has less symmetry than its space group, as has any distortion that comes with it, which can split modes, and where it makes two kinds of one named point, the softer is listed.", "The LO–TO splitting is from Born charges and ε∞ found by perturbation theory in our DFT code with PBEsol+U, on the crystal as relaxed in PBEsol+U, with a U of 2.4 eV on V, so the longitudinal modes and the highest frequency are less sure than the rest.", "The zone's boundary is listed only where a wave doubles the cell.", "A negative frequency is an imaginary one.", "The remaining notes are on the crystal's structure and ground state.", "In our tests on oxides, the gap in r²SCAN with a U missed measured ones by 0.5 eV on average, and was about as often too wide as too narrow.", "r²SCAN+U can choose the wrong magnetic order, or give one to a crystal that really has none."], "caution": "Some of these results are doubtful; see the notes after them.", "structure": {"cell": {"a": 4.778, "c": 9.104}, "sites": [["Nb", "4e", 0, 0, 0.3302], ["V", "2a", 0, 0, 0], ["O", "4f", 0.3111, 0.3111, 0], ["O", "8j", 0.2966, 0.2966, 0.3259]], "relaxed_in": "r²SCAN+U (U = 1 eV on V)", "starting_structure": "a guess, made by putting other elements into another crystal's structure, and relaxing or resizing it with learned potentials"}, "values": {"has_imaginary_modes": true, "most_imaginary_frequency_cm-1": -68, "most_imaginary_at": "M", "highest_frequency_cm-1": 793, "optical_frequencies_at_gamma_cm-1": [-64, -62, 135, 150, 167, 167, 197, 207, 208, 209, 210, 217, 218, 245, 245, 256, 266, 272, 272, 286, 301, 302, 312, 314, 314, 320, 375, 386, 386, 404, 409, 437, 437, 439, 440, 449, 499, 499, 501, 501, 525, 526, 531, 539, 540, 566, 594, 643, 645, 767, 793], "frequencies_at_zone_boundary_cm-1": {"M": [-68, -68, 78, 78, 97, 97, 144, 144, 175, 175, 229, 229, 237, 237, 256, 256, 257, 257, 283, 283, 291, 291, 293, 293, 312, 312, 316, 316, 319, 319, 350, 350, 382, 382, 443, 443, 447, 447, 458, 458, 459, 459, 522, 522, 525, 525, 541, 541, 628, 628, 721, 721, 742, 742], "X": [-57, -57, 125, 125, 147, 147, 157, 157, 169, 169, 177, 177, 225, 225, 235, 235, 254, 254, 281, 281, 284, 284, 298, 298, 302, 302, 327, 327, 367, 367, 377, 377, 396, 396, 418, 418, 426, 426, 484, 484, 492, 492, 524, 524, 527, 527, 559, 559, 628, 628, 711, 711, 743, 743], "A": [-55, -55, 81, 81, 127, 127, 148, 148, 202, 202, 212, 212, 227, 227, 236, 236, 239, 239, 253, 253, 291, 291, 312, 312, 314, 314, 337, 337, 346, 346, 347, 347, 403, 403, 429, 429, 444, 444, 462, 462, 464, 464, 487, 487, 525, 525, 556, 556, 628, 628, 721, 721, 742, 742], "Z": [-51, -51, 71, 71, 99, 99, 142, 142, 155, 155, 195, 195, 221, 221, 222, 222, 274, 274, 275, 275, 289, 289, 294, 294, 304, 304, 314, 314, 397, 397, 403, 403, 428, 428, 436, 436, 439, 439, 481, 481, 491, 491, 518, 518, 546, 546, 553, 553, 586, 586, 643, 643, 780, 780], "R": [-28, -28, 107, 107, 147, 147, 165, 165, 166, 166, 205, 205, 214, 214, 228, 228, 246, 246, 259, 259, 273, 273, 283, 283, 323, 323, 342, 342, 362, 362, 391, 391, 404, 404, 422, 422, 436, 436, 467, 467, 493, 493, 518, 518, 526, 526, 557, 557, 628, 628, 721, 721, 734, 734]}, "dispersion_cm-1": {"(ζ, 0, 0)": {"ζ = 0": [-64, -62, 0, 0, 0, 135, 150, 167, 167, 197, 207, 208, 209, 217, 218, 245, 245, 254, 256, 266, 272, 286, 297, 301, 311, 311, 314, 320, 340, 375, 386, 386, 404, 409, 437, 437, 439, 441, 449, 499, 501, 501, 513, 525, 526, 531, 539, 566, 594, 643, 645, 666, 767, 793], "ζ = 1/4*": [-68, -34, 62, 102, 116, 141, 151, 160, 169, 171, 186, 194, 219, 222, 225, 229, 245, 271, 272, 280, 281, 291, 292, 301, 303, 304, 309, 328, 352, 362, 391, 391, 398, 401, 426, 427, 429, 433, 468, 489, 492, 498, 517, 519, 527, 531, 548, 563, 632, 638, 649, 698, 752, 779], "ζ = 1/3*": [-69, -32, 82, 130, 138, 148, 151, 162, 162, 167, 174, 186, 216, 221, 224, 237, 258, 271, 272, 280, 282, 288, 294, 295, 304, 307, 311, 331, 357, 360, 390, 391, 393, 397, 421, 423, 426, 430, 474, 489, 489, 496, 521, 522, 528, 529, 553, 562, 629, 634, 672, 713, 741, 769], "ζ = 1/2": [-57, -57, 125, 125, 147, 147, 157, 157, 169, 169, 177, 177, 225, 225, 235, 235, 254, 254, 281, 281, 284, 284, 298, 298, 302, 302, 327, 327, 367, 367, 377, 377, 396, 396, 418, 418, 426, 426, 484, 484, 492, 492, 524, 524, 527, 527, 559, 559, 628, 628, 711, 711, 743, 743]}, "(ζ, ζ, 0)": {"ζ = 0": [-64, -62, 0, 0, 0, 135, 150, 167, 167, 197, 207, 209, 209, 217, 218, 245, 245, 254, 256, 266, 272, 286, 297, 302, 310, 311, 314, 320, 340, 375, 386, 386, 404, 409, 437, 437, 439, 441, 449, 499, 501, 501, 513, 525, 526, 531, 539, 566, 594, 643, 645, 666, 767, 793], "ζ = 1/4*": [-63, -54, 68, 79, 134, 141, 147, 161, 173, 187, 189, 203, 227, 238, 248, 248, 253, 255, 258, 268, 277, 284, 288, 288, 301, 311, 325, 328, 347, 354, 381, 385, 389, 397, 416, 425, 440, 451, 452, 474, 493, 494, 514, 526, 527, 530, 541, 553, 617, 641, 677, 718, 743, 771], "ζ = 1/2": [-68, -68, 78, 78, 97, 97, 144, 144, 175, 175, 229, 229, 237, 237, 256, 256, 257, 257, 283, 283, 291, 291, 293, 293, 312, 312, 316, 316, 319, 319, 350, 350, 382, 382, 443, 443, 447, 447, 458, 458, 459, 459, 522, 522, 525, 525, 541, 541, 628, 628, 721, 721, 742, 742]}, "(0, 0, ζ)": {"ζ = 0": [-64, -62, 0, 0, 0, 135, 150, 167, 167, 207, 208, 209, 210, 217, 218, 245, 245, 256, 266, 272, 272, 281, 301, 302, 311, 314, 314, 320, 375, 386, 386, 404, 409, 437, 437, 439, 440, 449, 476, 499, 499, 501, 525, 526, 531, 539, 540, 556, 566, 594, 643, 645, 768, 793], "ζ = 1/4*": [-59, -57, 37, 38, 76, 139, 139, 140, 162, 179, 195, 196, 221, 228, 228, 241, 257, 257, 258, 281, 281, 294, 298, 298, 306, 310, 311, 317, 383, 394, 394, 406, 411, 436, 437, 439, 440, 443, 482, 491, 491, 497, 520, 520, 536, 547, 548, 553, 573, 593, 643, 645, 771, 789], "ζ = 1/2": [-51, -51, 71, 71, 99, 99, 142, 142, 155, 155, 195, 195, 221, 221, 222, 222, 274, 274, 275, 275, 289, 289, 294, 294, 304, 304, 314, 314, 397, 397, 403, 403, 428, 428, 436, 436, 439, 439, 481, 481, 491, 491, 518, 518, 546, 546, 553, 553, 586, 586, 643, 643, 780, 780]}}, "density_of_states": {"bin_width_cm-1": 40, "percent_of_modes": [0, 1, 3, 6, 7, 8, 9, 11, 5, 7, 8, 5, 6, 8, 0, 3, 1, 2, 3, 1], "percent_imaginary": 3.5}, "mean_frequency_cm-1": null, "zero_point_energy_meV_per_atom": null, "vibrational_entropy_J_per_K_mol_atoms": null, "isochoric_heat_capacity_J_per_K_mol_atoms": null}, "ground_state": {"method": "r²SCAN+U", "program": "our DFT code", "energy_above_hull_meV_per_atom": 0, "magnetic_order": "antiferromagnetic"}, "notes_on_the_results": {"notes": ["There are imaginary modes at 8 of the 8 wavevectors that were calculated. The lowest calculated mode is 68i cm⁻¹ at M. It has 100% of its kinetic energy on Nb, and moves the atoms mostly perpendicular to c. Nb moves furthest. So the crystal would distort at 0 K, unless zero-point motion prevents it. Heat can make such a structure stable, which harmonic phonons can't show.", "The optical frequencies at Γ are without the shift of the longitudinal modes, which takes none above the highest.", "The sums over the modes don't count as values, since they need every mode to be real. With every imaginary mode, which is 3.5% of all, taken as a real one of the same size, the sums over the zone give a mean frequency of 356 cm⁻¹, a zero-point energy of 66.2 meV per atom, and at 298 K an entropy of 19.0 and a heat capacity of 19.2 J/(K·mol of atoms).", "The forces are those of its calculated antiferromagnetic order at 0 K.", "The dispersion's lines are in the reciprocal axes of the conventional cell, and run from Γ up to the wave that doubles the primitive cell. A point with * is interpolated, which is least sure for the lowest branches, and can make a real mode imaginary. At ζ = 0 the longitudinal modes have their shift for that direction. On a superlattice under 10 Å across, a low mode with * can be off by half or more, as one was in our test of HfVGe. A mode with * that lies below the lowest calculated one may be the interpolation's own error. The moments make some equivalent directions unlike. Each line is only one of those, and its indices don't say which."]}, "run_times": {"this_property": ["Our DFT code, r²SCAN+U single point, 132 runs (spin-polarised): from 66 s (36 atoms, 144 k-points) to 9.1 min (72 atoms, 72 k-points) on 16 vCPUs, summing to 6.4 h.", "Our DFT code, PBEsol+U single point, 4 runs (36 atoms, 24 k-points, spin-polarised): 34 to 53 s each on 4 vCPUs (AMD EPYC), summing to 2.9 min.", "Our DFT code, PBEsol+U single point, 2 runs (36 atoms, spin-polarised): 29 s (90 k-points) and 32 s (96 k-points) on 16 vCPUs (AMD EPYC).", "Our DFT code, PBEsol+U search for the lowest filling of the orbitals (36 atoms, 12 k-points, spin-polarised, light settings): 25 s on 4 vCPUs (AMD EPYC).", "Our DFT code, PBEsol+U relaxation (36 atoms, 54 k-points, spin-polarised, 7 steps): 40 s on 16 vCPUs (AMD EPYC).", "Our DFT code, PBEsol+U single point with band energies, 2 runs (36 atoms, 90 k-points, spin-polarised): 35 s (bands at 11 k-points) and 66 s (bands at 63 k-points) on 16 vCPUs (AMD EPYC).", "Our DFT code, PBEsol+U DFPT permittivity and Born charges with their ground state (36 atoms, 90 k-points, 360-point k-mesh for the field's response in a reduced basis, spin-polarised): 12 min on 32 vCPUs (AMD EPYC).", "phonopy, phonon spectrum and thermal properties from given force constants (18 atoms): 4 s on 4 vCPUs (AMD EPYC).", "phonopy, phonon density of states from given force constants (18 atoms): 2 s on 4 vCPUs (AMD EPYC).", "phonopy, phonon dispersion from given force constants (18 atoms): 2 s on 4 vCPUs (AMD EPYC).", "Together these used 110 vCPU-hours."]}}